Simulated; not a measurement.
{"formula": "Ti3PO2", "space_group": "P-3m1", "property": "plasma frequency and Fermi velocity", "method": {"name": "r²SCAN", "program": "The DFT code and BoltzTraP2 26.3.1", "known_error": "In our tests on 28 metals, its plasma frequencies missed the measured ones by 13% in the median and were mostly too high, most of all in the magnets Fe and FeSn, at 1.7 and 2.6 times the measured."}, "notes": ["BoltzTraP2 interpolated the bands from 1006 irreducible k-points. The sums over the Fermi surface are at 300 K, without spin–orbit coupling, averaged over magnetic domains. The plasma frequency is Drude's, unscreened. All electrons are taken to have one mean free path λ, which isn't calculated. Correlations that make electrons heavier are left out.", "These are the figures of the magnetic order that is given, and can change much with that order.", "The remaining notes are on the crystal's structure and ground state.", "Without a U, r²SCAN can turn an insulating oxide or halide with moments into a metal.", "r²SCAN can give a metal moments that are too large, or that the real one lacks, and can choose the wrong order."], "caution": "The crystal's structure or ground state is in some doubt; see the notes after the results.", "structure": {"cell": {"a": 3.187, "c": 7.95}, "sites": [["Ti", "1a", 0, 0, 0], ["Ti", "2d", "1/3", "2/3", 0.2952], ["P", "1b", 0, 0, 0.5], ["O", "2d", "1/3", "2/3", 0.8588]], "relaxed_in": "r²SCAN", "starting_structure": "a calculated one from the Materials Project"}, "values": {"plasma_frequency_eV": 2.69, "rms_fermi_velocity_1e5_m_per_s": 2.62, "resistivity_times_mean_free_path_1e-16_ohm_m2": 19.3, "lowest_plasma_frequency_eV": 2.44, "highest_plasma_frequency_eV": 2.81, "resistivity_times_mean_free_path_along_best_axis_1e-16_ohm_m2": 17.9, "resistivity_times_mean_free_path_along_worst_axis_1e-16_ohm_m2": 23.0}, "ground_state": {"method": "r²SCAN", "program": "dft", "energy_above_hull_meV_per_atom": 360, "magnetic_order": "antiferromagnetic"}, "notes_on_the_results": {"notes": ["The plasma frequency is 2.81 eV in the ab plane and 2.44 along c, with a root mean square of 2.69. On their own k-mesh, these sums have 0.47 states per eV and atom at the Fermi level.", "The resistivity times λ is 17.9 × 10⁻¹⁶ Ω m² in the ab plane and 23.0 along c, with a harmonic mean of 19.3.", "The remaining notes are on the crystal's structure and ground state.", "In its magnetic order, a distortion strains the crystal by up to 0.6% and shifts atoms by up to 0.01 Å, which is averaged out in the structure that is given."]}, "run_times": {"this_property": ["r²SCAN single point with band energies, 5 runs (12 atoms, 972 k-points, spin-polarised): from 26 s (bands at 138 k-points) to 36 s (bands at 320 k-points) on 16 vCPUs (AMD EPYC), summing to 2.7 min.", "BoltzTraP2, band interpolation and Boltzmann transport, 3 runs (12 atoms, 16 bands): from 6 s (138 irreducible k-points) to 11 s (1,006 irreducible k-points) on 4 vCPUs (AMD EPYC), summing to 23 s.", "Together these used 44 vCPU-minutes."]}}